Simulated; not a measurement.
{"formula": "Hf2BiP", "space_group": "P6_3/mmc", "property": "plasma frequency and Fermi velocity", "method": {"name": "r²SCAN", "program": "The DFT code and BoltzTraP2 26.3.1", "known_error": "In our tests on 28 metals, its plasma frequencies missed the measured ones by 13% in the median and were mostly too high, most of all in the magnets Fe and FeSn, at 1.7 and 2.6 times the measured."}, "notes": ["BoltzTraP2 interpolated the bands from 1664 irreducible k-points. The sums over the Fermi surface are at 300 K, without spin–orbit coupling. The plasma frequency is Drude's, unscreened. All electrons are taken to have one mean free path λ, which isn't calculated. Correlations that make electrons heavier are left out."], "values": {"plasma_frequency_eV": 2.48, "rms_fermi_velocity_1e5_m_per_s": 4.65, "resistivity_times_mean_free_path_1e-16_ohm_m2": 41.9, "lowest_plasma_frequency_eV": 2.35, "highest_plasma_frequency_eV": 2.55, "resistivity_times_mean_free_path_along_best_axis_1e-16_ohm_m2": 39.6, "resistivity_times_mean_free_path_along_worst_axis_1e-16_ohm_m2": 47.6}, "structure": {"cell": {"a": 3.836, "c": 13.338}, "sites": [["Hf", "4f", "1/3", "2/3", 0.598], ["Bi", "2c", "1/3", "2/3", 0.25], ["P", "2a", 0, 0, 0]], "relaxed_in": "r²SCAN", "starting_structure": "a calculated one, made by putting other elements into a structure from the Materials Project or the Crystallography Open Database and relaxing it with the learned potential PET-OMat"}, "ground_state": {"method": "r²SCAN", "program": "dft", "energy_above_hull_meV_per_atom": 0, "magnetic_order": "none"}, "notes_on_the_results": {"notes": ["The plasma frequency is 2.55 eV in the ab plane and 2.35 along c, with a root mean square of 2.48. On their own k-mesh, these sums have 0.23 states per eV and atom at the Fermi level.", "The resistivity times λ is 39.6 × 10⁻¹⁶ Ω m² in the ab plane and 47.6 along c, with a harmonic mean of 41.9."]}, "run_times": {"this_property": ["r²SCAN single point with band energies, 2 runs (8 atoms, 300 k-points): 11 s (bands at 57 k-points) and 16 s (bands at 99 k-points) on 4 vCPUs (AMD EPYC).", "r²SCAN single point with band energies, 7 runs (8 atoms, 300 k-points): from 10 s (bands at 244 k-points) to 33 s (bands at 1,664 k-points) on 16 vCPUs (AMD EPYC), summing to 2.2 min.", "BoltzTraP2, band interpolation and Boltzmann transport, 5 runs (8 atoms, 9 bands): from 3 s (244 irreducible k-points) to 28 s (1,664 irreducible k-points) on 4 vCPUs (AMD EPYC), summing to 49 s.", "Together these used 40 vCPU-minutes."]}}